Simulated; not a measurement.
{"formula": "Cs2Ac2ZrSe6", "space_group": "C2/m", "property": "point defect", "of": {"defect": "interstitial H"}, "method": {"name": "HSE06 supercell at one k-point, with the atoms held where r²SCAN+rVV10 left them after a search in PBEsol, and corrected for its size", "program": "VASP 6.6.1, with our DFT code for the band gap and the permittivities, and pydefect 0.10.1 for the correction", "known_error": "Hydrogen's levels were 0.09 eV from measured ones on average in eight semiconductors."}, "notes": ["Charges from +1 to −1 were calculated, in a supercell of 55 atoms whose images lie 12.9 Å apart. There, at one mean-value k-point, away from Γ, VASP relaxed twelve defect structures with PBEsol, and then, with r²SCAN+rVV10, the best at each charge that the defect held. A relaxation stops, often at its first step in the second functional, once it is predicted to gain under 4 meV more in the first or 8 meV in the second, and that gain is counted. One that runs out of steps may have up to 50 meV left. The size correction (after Kumagai and Oba) uses a static permittivity of 6.8 to 16.9 by axis.", "Only its likeliest places were calculated, so a lower one may have been missed. Only the nearest neighbours are listed, so longer bonds may be left out.", "The remaining notes are on the crystal's structure and ground state.", "The gap in r²SCAN+rVV10 is typically 20 to 30% too narrow, by our tests.", "With spin–orbit coupling a gap in r²SCAN+rVV10 is usually too narrow, so it needn't be nearer the real one than the gap without."], "caution": "Some of these results are doubtful; see the notes after them.", "structure": {"cell": {"a": 7.598, "b": 12.943, "c": 8.81, "beta": 107.26}, "sites": [["Cs", "4g", 0, 0.174, 0], ["Ac", "4h", 0, 0.334, 0.5], ["Zr", "2c", 0, 0, 0.5], ["Se", "4i", 0.2288, 0, 0.3124], ["Se", "8j", 0.2149, 0.149, 0.6884]], "relaxed_in": "r²SCAN+rVV10", "starting_structure": "a calculated one from the Alexandria database"}, "values": {"host_band_gap_eV": 2.68, "stable_charges": [1, -1], "transition_levels": [{"charges": "+1/-1", "above_valence_band_eV": 1.76, "below_conduction_band_eV": 0.92}]}, "ground_state": {"method": "r²SCAN+rVV10", "program": "our DFT code", "energy_above_hull_meV_per_atom": 68, "magnetic_order": "none"}, "notes_on_the_results": {"notes": ["VASP then ran HSE06 on four of the defect's structures and on the perfect cell, with the atoms held. Those are the states that were stable in r²SCAN or might become so, and the hybrid hasn't tested any other charge. The valence-band top is the perfect cell's highest level, moved by r²SCAN's step from its k-point to the true top, and the gap of 2.7 eV is HSE06's by our DFT code. These values leave out spin–orbit coupling, which narrows the ground state's gap by 0.14 eV.", "As the Fermi level rises through the gap, the defect's charge goes from +1 to −1. (+1/−1) lies 1.76 eV above the valence-band top and 0.92 eV below the conduction-band bottom. It takes more than one electron at once (negative U), and there the charge 0 lies 0.60 eV higher.", "Counting from the valence-band top, the study from r²SCAN+rVV10's energies, in the same gap, has (+1/−1) at 1.66 eV.", "At a charge of +1, it has 1 Se at 1.48 Å. At a charge of −1, it has 1 Zr at 1.99 Å and 2 Ac at 2.56 to 2.59 Å.", "HSE06 often makes so wide a gap too narrow, by a few tenths of an eV or, in the widest, by over 2 eV, so levels may lie further from one edge or both than is given, and one just inside the true gap may be missed."]}, "run_times": {"this_property": ["Our DFT code, r²SCAN single point, 2 runs (11 atoms): 26 s (3×3×3 k-mesh) and 26 s (100 k-points) on 4 vCPUs.", "Our DFT code, r²SCAN single point with band energies (11 atoms, 3×3×3 k-mesh, bands at 77 k-points): 9 s on 16 vCPUs (AMD EPYC).", "Our DFT code, r²SCAN single point with band energies, 2 runs (11 atoms): 16 s (3×3×3 k-mesh, bands at 10 k-points) and 47 s (48 k-points, bands at 4 k-points) on 4 vCPUs.", "Our DFT code, HSE06 single point with band energies (11 atoms, 3×3×3 k-mesh, bands at 3 k-points): 99 s on 32 vCPUs (AMD EPYC).", "Our DFT code, r²SCAN DFPT Γ-point phonons, permittivity and Born charges with their ground state (11 atoms, 45 k-points, 144-point k-mesh for the field's response in a reduced basis): 19 min on 16 vCPUs (Intel Xeon).", "pydefect, finite-size charge corrections, 19 runs: 1 to 3 s each on 4 vCPUs (AMD EPYC), summing to 45 s.", "Its runs, timed or not, include those on the perfect crystal, and the semilocal search for the defect's structures."]}}